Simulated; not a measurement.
{"step": "CO* → C* + O*", "face": "Mo(111)", "about": "Part of a network of reactions for the thermal atomic layer deposition of Mo on itself. The slab was cut from the crystal at rev-vdW-DF2's lattice (a = 3.149 Å), and is 9.7 Å thick, with its lowest 50% of atoms held. In rev-vdW-DF2 its surface energy is 8% above that of the lowest face that was tried, (110). In rev-vdW-DF2's tests of this slab with Cl, CO and an adatom, a finer k-mesh than the energies' moved an energy of adsorption by up to 0.03 eV (1.5%), a wider cell (where the site was the same) by 0.010 eV (0.6%), and more held layers by 0.06 eV (3.7%), where the percentages are of those energies' mean size.", "method": "Plane-wave PAW DFT in our DFT code. rev-vdW-DF2 made the structures and vibrations, from starts that learned potentials proposed, and r²SCAN+rVV10, optB88-vdW and RPBE are single points on those structures. optB88-vdW is close kin to rev-vdW-DF2, so their agreement shows little, and RPBE has no dispersion, so it binds large fragments too weakly. A star marks what is adsorbed. Each fragment is alone in its cell on a clean face, where a film that grows is crowded and rough. Energies are electronic, with no zero-point energy unless they say so. The slab is Mo84, with its lowest 42 atoms held, in a cell of 1.20 nm² by 25 Å, with a dipole correction. Its k-mesh is 2×2 shifted for structures and 3×3 shifted for energies, which are extrapolated from a Gaussian smearing of 0.2 eV. Each energy had a search for lower electronic states. rev-vdW-DF2's also tested for a magnet, and the other methods have spin only where it found one. Wavenumbers are with the slab held still, so by the reduced mass the stretch of a bond to one of its atoms is too low, by up to about half where that atom is much the lighter. Reactants and products are each at their lowest found, and apart, from runs that aren't among those timed here. Free molecules and solids were relaxed in rev-vdW-DF2 too, in cells and meshes of their own, and each method has one cutoff for them and the slab. Atoms count as bonded within 1.22 times the sum of their covalent radii plus 0.1 Å, and hollows of different stacking aren't told apart.", "search": "The learned potential PET-MAD began 18 scans and 40 guesses with the bonds half made, and refined the lowest, which it also tried at 24 other places. Another learned potential climbed from 32 copies of the lowest tops. DFT tried 2 of the lowest paths, and a lower one may exist. Moves between sites and conformers are taken to be faster than the step. One calculator jumped between all these structures, which is the likely cause of any warning on its trajectory's energy.", "known_errors": ["Against 15 barriers of small molecules on Ru, Rh, Ir and NiAl, derived from measurements (three are those of functionals that match molecular beams, one of them RPBE), the mean absolute error was 0.41 eV (46% of the mean size) in rev-vdW-DF2, 0.50 (55%) in r²SCAN+rVV10, 0.35 (39%) in optB88-vdW and 0.16 (18%) in RPBE. On average rev-vdW-DF2 put the 7 from the gas 0.56 eV (77%) too low, the 5 splittings on the surface 0.29 eV (31%) too low and the 3 recombinations 0.28 eV (22%) too high. In rev-vdW-DF2, 29 differences between them of over 0.2 eV (0.87 on average) were 58% off, and 86% had the right sign. So rev-vdW-DF2 missed our pass mark (0.2 eV and 25%, with differences under 50% off and 85% right in sign). RPBE met it. Trends between faces are barely tested. No measured case had a halogen, a precursor or a large ligand, or was on Mo or a silicide.", "A random 162 steps were searched again on PET-MAD alone, about three times as hard and from another seed. In rev-vdW-DF2 its top was over 0.1 eV lower (about 14% of a typical barrier) in 24, and that much higher in 11. Only 10 of the lower ones were converged saddles that lead to the products, and those were at most 0.5 eV lower.", "As a test of the program alone, VASP made r²SCAN+rVV10 single points on the same structures for 1099 steps of smaller fragments without spin. Its barriers differed from our DFT code's by a mean 0.004 eV (0.6% of their mean size), and by at most 0.03."], "outcome": "The top is a saddle that was converged on DFT's forces, with a negative curvature along its mode. DFT relaxations from its two sides gave the structures before and after it. Those could stop at 0.05 eV/Å, so either may be a shelf and no true minimum.", "top_above_the_reactants_eV": {"rev-vdW-DF2": 0.64, "r²SCAN+rVV10": 0.66, "optB88-vdW": 0.64, "RPBE": 0.81, "range": "0.17 eV, 25% of their mean size (0.02 eV without RPBE)"}, "top_above_the_free_molecule_eV": {"rev-vdW-DF2": -1.39, "r²SCAN+rVV10": -1.53, "optB88-vdW": -1.27, "RPBE": -0.61, "range": "0.92 eV, 77% of their mean size (0.26 eV without RPBE)", "signs": "agree"}, "reaction_energy_eV": {"rev-vdW-DF2": -0.9, "r²SCAN+rVV10": -0.99, "optB88-vdW": -0.9, "RPBE": -0.62, "range": "0.37 eV, 43% of their mean size (0.09 eV without RPBE)", "signs": "agree"}, "rates": {"about": "By transition-state theory, at kT/h over the highest in free energy of the top and the two sides, with no tunnelling, diffusion or count of equivalent paths. Where two fragments meet, a constant is per site, and is to be multiplied by both coverages. The adsorbate's atoms vibrate harmonically on a rigid slab, with imaginary modes and those under 50 cm⁻¹ raised to that, which understates the entropy of what is loosely bound.", "°C": [200, 300, 400], "forward": {"rev-vdW-DF2_zero_point_change_to_the_top_eV": -0.05, "rev-vdW-DF2_prefactor_over_the_top_at_300_°C_per_s": "5.0e+12", "log10_rate_constant_per_s": {"rev-vdW-DF2": [6.4, 7.5, 8.3], "r²SCAN+rVV10": [6.3, 7.4, 8.2], "optB88-vdW": [6.4, 7.5, 8.3], "RPBE": [4.6, 6.0, 7.0], "range": [1.8, 1.5, 1.3], "range_without_RPBE": [0.1, 0.1, 0.1]}}, "backward": {"rev-vdW-DF2_zero_point_change_to_the_top_eV": -0.04, "rev-vdW-DF2_prefactor_over_the_top_at_300_°C_per_s": "1.3e+13", "log10_rate_constant_per_s": {"rev-vdW-DF2": [-2.9, -0.1, 1.9], "r²SCAN+rVV10": [-4.0, -1.0, 1.2], "optB88-vdW": [-3.0, -0.1, 1.9], "RPBE": [-1.8, 0.9, 2.7], "range": [2.2, 1.9, 1.5], "range_without_RPBE": [1.1, 0.9, 0.7]}}, "from_the_gas": {"about": "Of an ideal gas that is trapped at every collision, and then either leaves or takes this step, on 15 sites a nm².", "collisions_per_site_and_s_at_10_Pa": [15000.0, 14000.0, 13000.0], "log10_chance_per_collision": {"rev-vdW-DF2": [0.0, 0.0, 0.0], "r²SCAN+rVV10": [0.0, 0.0, 0.0], "optB88-vdW": [0.0, 0.0, 0.0], "RPBE": [0.0, 0.0, 0.0], "range": [0.0, 0.0, 0.0], "range_without_RPBE": [0.0, 0.0, 0.0]}}}, "in_rev-vdW-DF2": {"apart": {"CO*": "C to 4 Mo; O to 1 Mo", "C*": "C to 4 Mo", "O*": "O to 4 Mo"}, "along_the_path": {"before": {"eV_against_the_top_on_the_structures_mesh": -0.63, "parting_C1–O2_Å": 1.29, "bonded": "C to 4 Mo; O to 1 Mo"}, "top": {"eV_against_the_top_on_the_structures_mesh": 0.0, "parting_C1–O2_Å": 1.76, "bonded": "C to 4 Mo; O to 3 Mo"}, "after": {"eV_against_the_top_on_the_structures_mesh": -1.24, "parting_C1–O2_Å": 2.74, "bonded": "C to 4 Mo; O to 3 Mo"}}, "at_the_top": {"bonds_to_the_slab_Å": {"C1–Mo(s)": [2.1, 2.11, 2.2, 2.27], "O2–Mo(s)": [2.19, 2.25, 2.28]}, "own_bonds_Å": {"C1–O2": 1.76}, "bader_charge_e": -1.73, "bader_charges_e": {"C1": -0.79, "O2": -0.94}, "work_function_eV": {"clean": 4.27, "with_it": 4.36}, "d_band_centre_of_the_bonded_atoms_when_clean_eV": -0.16, "largest_move_of_a_slab_atom_Å": 0.22, "wavenumbers_cm-1": "460i 201 261 391 416 465", "structure_Å": "C1 0.00 0.00 0.36; O2 -1.43 0.82 0.98; Mo(s) -0.25 0.62 -1.64; Mo(s) 0.59 -1.93 -0.68; Mo(s) 2.07 0.18 0.05; Mo(s) -1.83 -1.19 0.06; Mo(s) -2.83 1.12 -0.67; Mo(s) -1.04 2.86 0.05"}}, "notes": ["No barrier was sought between the gas and its adsorbed state."], "run_times": ["a search for a fragment's poses with the learned potential PET-MAD (86 atoms): 138 s on 16 vCPUs (Intel Xeon).", "a search for a step's saddles with the learned potential PET-MAD (86 atoms): 339 s on 16 vCPUs (Intel Xeon).", "rev-vdW-DF2 search for a saddle and its ends in our DFT code, with the learned potential PET-MAD choosing the steps (86 atoms): 748 s on 16 vCPUs (AMD EPYC).", "rev-vdW-DF2 relaxation of a slab in our DFT code (84 atoms): 71 s on 16 vCPUs (Intel Xeon).", "rev-vdW-DF2 single point on a slab in our DFT code, with a search for lower electronic states, 3 runs (84 to 86 atoms): 55 to 929 s each on 16 vCPUs (AMD EPYC, Intel Xeon).", "r²SCAN+rVV10 single point on a slab in our DFT code, with a search for lower electronic states, 2 runs (84 to 86 atoms): 183 to 331 s each on 16 vCPUs (AMD EPYC, Intel Xeon).", "optB88-vdW single point on a slab in our DFT code, with a search for lower electronic states, 2 runs (84 to 86 atoms): 75 to 81 s each on 16 vCPUs (AMD EPYC, Intel Xeon).", "RPBE single point on a slab in our DFT code, with a search for lower electronic states, 2 runs (84 to 86 atoms): 80 to 168 s each on 16 vCPUs (AMD EPYC, Intel Xeon).", "searches for saddles and their ends with a learned potential, and not DFT (86 atoms): 13 s on one shared H100.", "rev-vdW-DF2 force constants of an adsorbate by finite differences in our DFT code (86 atoms): 784 s on 16 vCPUs (Intel Xeon)."]}